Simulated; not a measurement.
{"formula": "Cs3HoTm2Se6", "space_group": "C2/m", "property": "refractive index and optical absorption", "method": {"name": "r²SCAN+rVV10 by independent particles, moved to HSE06's gap, without excitons, local fields, phonons or spin–orbit coupling", "program": "our DFT code", "known_error": "We have no test with 4f electrons held in the core, and in our tests on 54 other crystals with direct gaps over 1.2 eV, it missed the refractive index measured below the gap by 3% on average."}, "notes": ["The 4f electrons of Ho and Tm are held in the core, so every transition from or to them is missing, and the real crystal can absorb light below these onsets.", "The onsets share the error of HSE06's gap. In our tests on six semiconductors with 4f electrons in the core, HSE06's gap was narrower than the measured one, mostly an edge of absorption, by 0.35 eV on average and by up to 0.6.", "Coordinates of k are in the reciprocal axes of the conventional cell.", "The remaining notes are on the crystal's structure and ground state.", "Ho and Tm are calculated as trivalent, with their 4f electrons held in the core, so those moments and levels are left out. Their PAW files are pslibrary's, regenerated with an added f projector that was set by agreement with VASP.", "Tm's empty 4f level may really lie below the conduction band, and narrow the gap.", "The gap in r²SCAN+rVV10 is usually too narrow, unless a real 4f level lies inside it."], "values": {"refractive_index_at_long_wavelengths": 2.28, "electronic_permittivity": 5.21, "refractive_index_at_589_nm": 2.42, "refractive_index_at_589_nm_by_polarisation": {"perpendicular to the ab plane": 2.36, "along b": 2.45, "along a": 2.45}, "birefringence_at_long_wavelengths": 0.061, "birefringence_at_589_nm": 0.084, "abbe_number": 12, "onset_of_direct_absorption_at_1_per_μm_eV": 3.39, "onset_above_band_gap_eV": 0.82, "onset_of_direct_absorption_at_10_per_μm_eV": 3.48, "direct_absorption_at_589_nm_per_μm": 0, "efficiency_of_an_ideal_solar_cell_0.5_μm_thick_by_direct_absorption_percent": 1.3}, "structure": {"cell": {"a": 7.204, "b": 12.481, "c": 8.641, "beta": 106.13}, "sites": [["Cs", "2a", 0, 0, 0], ["Cs", "4g", 0, 0.3339, 0], ["Ho", "2d", 0, 0.5, 0.5], ["Tm", "4h", 0, 0.1667, 0.5], ["Se", "4i", 0.2261, 0, 0.6846], ["Se", "8j", 0.2294, 0.3323, 0.6849]], "relaxed_in": "r²SCAN+rVV10", "starting_structure": "a calculated one from the Alexandria database"}, "ground_state": {"method": "r²SCAN+rVV10", "program": "our DFT code", "energy_above_hull_meV_per_atom": 1, "magnetic_order_without_4f_moments": "none"}, "notes_on_the_results": {"notes": ["Every transition is moved up by 0.52 eV, which makes the least direct gap 3.08 eV, as in HSE06. The band gap in HSE06 is 2.57 eV, and without phonons nothing is absorbed between the two.", "The transition across r²SCAN+rVV10's least direct gap, at a point near k = (0.51, 0.3, −0.45), is forbidden or nearly so: its Kane energy 2|p|²/m is under 0.01 eV. The first transition at that point whose mean Kane energy is 1 eV or more lies 0.41 eV higher.", "Direct absorption that is under 1 per μm, but can still matter in a thick piece, begins at the least direct gap of 3.08 eV.", "The polarisations' onsets lie close together: their spread, from where one reaches 1 per μm to where all do, is 0.02 eV.", "Up to 10 eV, the mean ε₂, smoothed by 0.1 eV, has peaks of 7.0 at 4.2 eV and 8.1 at 7.3 eV.", "Sunlight (AM1.5G) offers 5.4 mA/cm² above the band gap of 2.57 eV, of which a film 500 nm thick on a mirror, with no reflection at its front, absorbs 0.6 by direct transitions. With only the radiative loss of a perfect absorber with that gap, a film's efficiency would be 1.3%. With so indirect a gap a real film also absorbs with a phonon's help, as silicon does, and could be far more efficient."]}, "run_times": {"this_property": ["Our DFT code, HSE06 single point with band energies (12 atoms, 30 k-points, bands at 4 k-points): 5.8 min on 16 vCPUs (Intel Xeon).", "Our DFT code, r²SCAN+rVV10 single point with independent-particle optics (12 atoms, 48 k-points, 159 bands, k·p interpolation between the k-points): 2.5 min on 4 vCPUs (Intel Xeon).", "Our DFT code, r²SCAN+rVV10 single point with independent-particle optics (12 atoms, 48 k-points, 1 k-point for the optics, 43 empty bands): 45 s on 4 vCPUs (Intel Xeon).", "Together these used 1.7 vCPU-hours."]}}